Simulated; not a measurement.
{"material": "amorphous Zn₀.₆Hf₀.₄O₁.₄ on GaN", "family": "amorphous insulators on GaN and silicon carbide", "design": {"channel": "GaN", "host": "Zn", "guest": "Hf", "share": 0.4, "nitrogen": 0}, "what": "one periodic stack of amorphous Zn₀.₆Hf₀.₄O₁.₄ and GaN(0001), with two interfaces", "formula": "Ga120Hf20Zn30H18N120O79", "method": "Quenched from the melt with the learned potential PET-MAD, and partly relaxed in r²SCAN with the channel's inner planes held. The barriers use this stack's line-up, HSE06 edges for the channel, and dielectric-dependent PBE0 edges for the vibrating glass. The channel is two mirrored halves, whose backs are capped with hydrogen and face each other across a gap.", "check_against_measurements": {"summary": "Barriers for holes were compared with 18 photoemission values from three groups, mostly of simple oxides on GaN. A change of insulator within one group's values was 0.63 eV off, against 1.03 eV for predicting no change, but among the metal oxides alone it was hardly better than predicting no change. Barriers for electrons failed the same check (1.6 eV off, no better than no change), and oxynitrides, the interface's own dipole and the other properties are unchecked.", "properties": {"barrier for holes": {"bar": "missed, with an error in a change of 0.63 eV, where 0.5 was allowed and predicting no change gives 1.03", "least_change_taken_as_resolved": "0.65 eV"}}, "failed": {"barrier for electrons": "an error in a change of 1.63 eV, against a bar of 0.50 and 1.60 for predicting no change"}}, "known_limit": "Against 12 measured cases on GaN and SiC, ten of this method's conduction edges were within about 0.8 eV, as often high as low. MgO's was about 3 eV too low, and that of an oxide of Al and Ti 1.5 eV too high. So a change in the barrier for electrons between insulators was no better than predicting none.", "caveats": ["By our own rule, a cell is partly crystallised if its cations' strongest Bragg peak is over half a perfect crystal's. Glassy ones have 0.15 to 0.4 of it, and some lie between.", "The hybrid's gaps of these glasses can miss those of real films by about 2 eV either way. Silica's is 9.9 eV against a measured 8.9 (Afanas'ev and Stesmans, 2000), and MgO's barriers on GaN are 2.3 eV for holes and 0.1 for electrons, against a measured 1.2 and 2.8 (Supardan and colleagues, 2019)."], "against_photoemission": "This very pair wasn't compared. In the check's ZnO on GaN, the barrier for holes is 0.71 eV below one group's measured value. This design may miss by another amount.", "quench_ps": 13.8, "partly_crystallised": false, "strongest_bragg_peak_of_the_cations": 0.318, "barriers_ev": {"electrons": 1.04, "holes": 0.42}, "r2scan_gap_at_one_k_point_ev": 1.894, "largest_force_left_ev_angstrom": 0.073, "structure_from_learned_potential": {"lattice_angstrom": [[9.567, 5.524, 0.0], [-9.567, 5.524, 0.0], [0.0, 0.0, 46.811]], "sites_fractional": [["Ga", 0.0006, 0.5011, 0.5992], ["Ga", 0.1696, 0.8403, 0.5996], ["Ga", 0.0013, 0.0023, 0.5988], ["Ga", 0.1692, 0.3386, 0.5988], ["Ga", 0.3363, 0.6694, 0.5997], ["Ga", 0.334, 0.1713, 0.6009], ["Ga", 0.5041, 0.5052, 0.5989], ["Ga", 0.6669, 0.8369, 0.5982], ["Ga", 0.4993, 0.0035, 0.5995], ["Ga", 0.6666, 0.3352, 0.5989], ["Ga", 0.8362, 0.6683, 0.597], ["Ga", 0.8348, 0.1673, 0.5999], ["N", 0.169, 0.6708, 0.5866], ["N", 0.3348, 0.0065, 0.5858], ["N", 0.1677, 0.1696, 0.5861], ["N", 0.3368, 0.5038, 0.5855], ["N", 0.5001, 0.837, 0.5856], ["N", 0.4996, 0.3357, 0.586], ["N", 0.669, 0.6705, 0.5851], ["N", 0.835, 0.0022, 0.5855], ["N", 0.6687, 0.1689, 0.5862], ["N", 0.8337, 0.5, 0.585], ["N", 0.0022, 0.8367, 0.5852], ["N", 0.0003, 0.3342, 0.5857], ["Ga", 0.1671, 0.6674, 0.5444], ["Ga", 0.3336, 0.0011, 0.5442], ["Ga", 0.1672, 0.167, 0.5442], ["Ga", 0.3338, 0.5006, 0.5439], ["Ga", 0.4997, 0.8338, 0.5439], ["Ga", 0.4995, 0.3332, 0.5441], ["Ga", 0.6667, 0.667, 0.5435], ["Ga", 0.8337, 0.0005, 0.5438], ["Ga", 0.6671, 0.1668, 0.5442], ["Ga", 0.8334, 0.4995, 0.5436], ["Ga", 0.0008, 0.8341, 0.5436], ["Ga", 0.9998, 0.3332, 0.544], ["N", 0.0, 0.5, 0.5302], ["N", 0.1667, 0.8333, 0.5302], ["N", 0.0, 0.0, 0.5302], ["N", 0.1667, 0.3333, 0.5302], ["N", 0.3333, 0.6667, 0.5302], ["N", 0.3333, 0.1667, 0.5302], ["N", 0.5, 0.5, 0.5302], ["N", 0.6667, 0.8333, 0.5302], ["N", 0.5, 0.0, 0.5302], ["N", 0.6667, 0.3333, 0.5302], ["N", 0.8333, 0.6667, 0.5302], ["N", 0.8333, 0.1667, 0.5302], ["Ga", 0.0, 0.5, 0.4884], ["Ga", 0.1667, 0.8333, 0.4884], ["Ga", 0.0, 0.0, 0.4884], ["Ga", 0.1667, 0.3333, 0.4884], ["Ga", 0.3333, 0.6667, 0.4884], ["Ga", 0.3333, 0.1667, 0.4884], ["Ga", 0.5, 0.5, 0.4884], ["Ga", 0.6667, 0.8333, 0.4884], ["Ga", 0.5, 0.0, 0.4884], ["Ga", 0.6667, 0.3333, 0.4884], ["Ga", 0.8333, 0.6667, 0.4884], ["Ga", 0.8333, 0.1667, 0.4884], ["N", 0.1667, 0.6667, 0.4747], ["N", 0.3333, 1.0, 0.4747], ["N", 0.1667, 0.1667, 0.4747], ["N", 0.3333, 0.5, 0.4747], ["N", 0.5, 0.8333, 0.4747], ["N", 0.5, 0.3333, 0.4747], ["N", 0.6667, 0.6667, 0.4747], ["N", 0.8333, 1.0, 0.4747], ["N", 0.6667, 0.1667, 0.4747], ["N", 0.8333, 0.5, 0.4747], ["N", 0.0, 0.8333, 0.4747], ["N", 1.0, 0.3333, 0.4747], ["Ga", 0.1667, 0.6667, 0.4329], ["Ga", 0.3333, 1.0, 0.4329], ["Ga", 0.1667, 0.1667, 0.4329], ["Ga", 0.3333, 0.5, 0.4329], ["Ga", 0.5, 0.8333, 0.4329], ["Ga", 0.5, 0.3333, 0.4329], ["Ga", 0.6667, 0.6667, 0.4329], ["Ga", 0.8333, 1.0, 0.4329], ["Ga", 0.6667, 0.1667, 0.4329], ["Ga", 0.8333, 0.5, 0.4329], ["Ga", 0.0, 0.8333, 0.4329], ["Ga", 1.0, 0.3333, 0.4329], ["N", 0.0, 0.5, 0.4193], ["N", 0.1667, 0.8333, 0.4193], ["N", 0.0, 0.0, 0.4193], ["N", 0.1667, 0.3333, 0.4193], ["N", 0.3333, 0.6667, 0.4193], ["N", 0.3333, 0.1667, 0.4193], ["N", 0.5, 0.5, 0.4193], ["N", 0.6667, 0.8333, 0.4193], ["N", 0.5, 0.0, 0.4193], ["N", 0.6667, 0.3333, 0.4193], ["N", 0.8333, 0.6667, 0.4193], ["N", 0.8333, 0.1667, 0.4193], ["Ga", 0.0, 0.5, 0.3774], ["Ga", 0.1667, 0.8333, 0.3774], ["Ga", 0.0, 0.0, 0.3774], ["Ga", 0.1667, 0.3333, 0.3774], ["Ga", 0.3333, 0.6667, 0.3774], ["Ga", 0.3333, 0.1667, 0.3774], ["Ga", 0.5, 0.5, 0.3774], ["Ga", 0.6667, 0.8333, 0.3774], ["Ga", 0.5, 0.0, 0.3774], ["Ga", 0.6667, 0.3333, 0.3774], ["Ga", 0.8333, 0.6667, 0.3774], ["Ga", 0.8333, 0.1667, 0.3774], ["N", 0.1667, 0.6667, 0.3638], ["N", 0.3333, 1.0, 0.3638], ["N", 0.1667, 0.1667, 0.3638], ["N", 0.3333, 0.5, 0.3638], ["N", 0.5, 0.8333, 0.3638], ["N", 0.5, 0.3333, 0.3638], ["N", 0.6667, 0.6667, 0.3638], ["N", 0.8333, 1.0, 0.3638], ["N", 0.6667, 0.1667, 0.3638], ["N", 0.8333, 0.5, 0.3638], ["N", 0.0, 0.8333, 0.3638], ["N", 1.0, 0.3333, 0.3638], ["H", 0.3333, 1.0, 0.342], ["H", 0.1667, 0.1667, 0.342], ["H", 0.3333, 0.5, 0.342], ["H", 0.5, 0.8333, 0.342], ["H", 0.6667, 0.6667, 0.342], ["H", 0.6667, 0.1667, 0.342], ["H", 0.8333, 0.5, 0.342], ["H", 0.0, 0.8333, 0.342], ["H", 1.0, 0.3333, 0.342], ["Ga", 0.0006, 0.5054, 0.9981], ["Ga", 0.1663, 0.832, 0.0011], ["Ga", 0.004, 0.0023, 0.0005], ["Ga", 0.163, 0.3313, 0.0002], ["Ga", 0.3308, 0.6671, 0.9993], ["Ga", 0.3345, 0.1689, 1.0], ["Ga", 0.5008, 0.5019, 0.9998], ["Ga", 0.6608, 0.8285, 0.9993], ["Ga", 0.4908, 0.9937, 0.9978], ["Ga", 0.6656, 0.3349, 0.0071], ["Ga", 0.834, 0.67, 0.0001], ["Ga", 0.8338, 0.1675, 0.0073], ["N", 0.1653, 0.6651, 0.0144], ["N", 0.3325, 0.0019, 0.0141], ["N", 0.1675, 0.169, 0.0144], ["N", 0.3306, 0.4987, 0.0132], ["N", 0.4984, 0.8333, 0.0135], ["N", 0.4999, 0.3349, 0.0145], ["N", 0.6673, 0.6669, 0.0143], ["N", 0.8313, 0.9984, 0.013], ["N", 0.6626, 0.1639, 0.0124], ["N", 0.8333, 0.501, 0.0135], ["N", 0.0004, 0.8352, 0.0146], ["N", 0.9969, 0.3374, 0.0143], ["Ga", 0.1673, 0.6668, 0.0555], ["Ga", 0.333, 0.0, 0.0553], ["Ga", 0.1669, 0.167, 0.0556], ["Ga", 0.3331, 0.5004, 0.055], ["Ga", 0.4994, 0.8328, 0.055], ["Ga", 0.4978, 0.3337, 0.0564], ["Ga", 0.6668, 0.6665, 0.0554], ["Ga", 0.833, 0.9971, 0.0559], ["Ga", 0.6641, 0.1644, 0.0566], ["Ga", 0.8359, 0.5024, 0.056], ["Ga", 0.0006, 0.8336, 0.0557], ["Ga", 0.002, 0.3363, 0.0562], ["N", 0.0, 0.5, 0.0692], ["N", 0.1667, 0.8333, 0.0692], ["N", 0.0, 0.0, 0.0692], ["N", 0.1667, 0.3333, 0.0692], ["N", 0.3333, 0.6667, 0.0692], ["N", 0.3333, 0.1667, 0.0692], ["N", 0.5, 0.5, 0.0692], ["N", 0.6667, 0.8333, 0.0692], ["N", 0.5, 0.0, 0.0692], ["N", 0.6667, 0.3333, 0.0692], ["N", 0.8333, 0.6667, 0.0692], ["N", 0.8333, 0.1667, 0.0692], ["Ga", 0.0, 0.5, 0.111], ["Ga", 0.1667, 0.8333, 0.111], ["Ga", 0.0, 0.0, 0.111], ["Ga", 0.1667, 0.3333, 0.111], ["Ga", 0.3333, 0.6667, 0.111], ["Ga", 0.3333, 0.1667, 0.111], ["Ga", 0.5, 0.5, 0.111], ["Ga", 0.6667, 0.8333, 0.111], ["Ga", 0.5, 0.0, 0.111], ["Ga", 0.6667, 0.3333, 0.111], ["Ga", 0.8333, 0.6667, 0.111], ["Ga", 0.8333, 0.1667, 0.111], ["N", 0.1667, 0.6667, 0.1246], ["N", 0.3333, 1.0, 0.1246], ["N", 0.1667, 0.1667, 0.1246], ["N", 0.3333, 0.5, 0.1246], ["N", 0.5, 0.8333, 0.1246], ["N", 0.5, 0.3333, 0.1246], ["N", 0.6667, 0.6667, 0.1246], ["N", 0.8333, 1.0, 0.1246], ["N", 0.6667, 0.1667, 0.1246], ["N", 0.8333, 0.5, 0.1246], ["N", 0.0, 0.8333, 0.1246], ["N", 1.0, 0.3333, 0.1246], ["Ga", 0.1667, 0.6667, 0.1664], ["Ga", 0.3333, 1.0, 0.1664], ["Ga", 0.1667, 0.1667, 0.1664], ["Ga", 0.3333, 0.5, 0.1664], ["Ga", 0.5, 0.8333, 0.1664], ["Ga", 0.5, 0.3333, 0.1664], ["Ga", 0.6667, 0.6667, 0.1664], ["Ga", 0.8333, 1.0, 0.1664], ["Ga", 0.6667, 0.1667, 0.1664], ["Ga", 0.8333, 0.5, 0.1664], ["Ga", 0.0, 0.8333, 0.1664], ["Ga", 1.0, 0.3333, 0.1664], ["N", 0.0, 0.5, 0.1801], ["N", 0.1667, 0.8333, 0.1801], ["N", 0.0, 0.0, 0.1801], ["N", 0.1667, 0.3333, 0.1801], ["N", 0.3333, 0.6667, 0.1801], ["N", 0.3333, 0.1667, 0.1801], ["N", 0.5, 0.5, 0.1801], ["N", 0.6667, 0.8333, 0.1801], ["N", 0.5, 0.0, 0.1801], ["N", 0.6667, 0.3333, 0.1801], ["N", 0.8333, 0.6667, 0.1801], ["N", 0.8333, 0.1667, 0.1801], ["Ga", 0.0, 0.5, 0.2219], ["Ga", 0.1667, 0.8333, 0.2219], ["Ga", 0.0, 0.0, 0.2219], ["Ga", 0.1667, 0.3333, 0.2219], ["Ga", 0.3333, 0.6667, 0.2219], ["Ga", 0.3333, 0.1667, 0.2219], ["Ga", 0.5, 0.5, 0.2219], ["Ga", 0.6667, 0.8333, 0.2219], ["Ga", 0.5, 0.0, 0.2219], ["Ga", 0.6667, 0.3333, 0.2219], ["Ga", 0.8333, 0.6667, 0.2219], ["Ga", 0.8333, 0.1667, 0.2219], ["N", 0.1667, 0.6667, 0.2356], ["N", 0.3333, 1.0, 0.2356], ["N", 0.1667, 0.1667, 0.2356], ["N", 0.3333, 0.5, 0.2356], ["N", 0.5, 0.8333, 0.2356], ["N", 0.5, 0.3333, 0.2356], ["N", 0.6667, 0.6667, 0.2356], ["N", 0.8333, 1.0, 0.2356], ["N", 0.6667, 0.1667, 0.2356], ["N", 0.8333, 0.5, 0.2356], ["N", 0.0, 0.8333, 0.2356], ["N", 1.0, 0.3333, 0.2356], ["H", 0.3333, 1.0, 0.2574], ["H", 0.1667, 0.1667, 0.2574], ["H", 0.3333, 0.5, 0.2574], ["H", 0.5, 0.8333, 0.2574], ["H", 0.6667, 0.6667, 0.2574], ["H", 0.6667, 0.1667, 0.2574], ["H", 0.8333, 0.5, 0.2574], ["H", 0.0, 0.8333, 0.2574], ["H", 1.0, 0.3333, 0.2574], ["Zn", 0.6571, 0.5707, 0.7694], ["O", 0.7652, 0.735, 0.8489], ["O", 0.4901, 0.1654, 0.8102], ["Hf", 0.8445, 0.9043, 0.8786], ["O", 0.9408, 0.6221, 0.8387], ["O", 0.6186, 0.8253, 0.7495], ["O", 0.6317, 0.682, 0.7965], ["O", 0.328, 0.1814, 0.6413], ["O", 0.1724, 0.8943, 0.9138], ["Zn", 0.8385, 0.3289, 0.6598], ["O", 0.2279, 0.1516, 0.7723], ["O", 0.4911, 0.006, 0.6388], ["Zn", 0.1573, 0.7863, 0.7125], ["Zn", 0.983, 0.4838, 0.7064], ["Zn", 0.1592, 0.5175, 0.7565], ["Zn", 0.1742, 0.5027, 0.8171], ["O", 0.6524, 0.8037, 0.9606], ["O", 0.8403, 0.6672, 0.6368], ["O", 0.1901, 0.3684, 0.7433], ["Hf", 0.7064, 0.5412, 0.8926], ["Hf", 0.3297, 0.9821, 0.8335], ["Zn", 0.4677, 0.2929, 0.8368], ["Zn", 0.0149, 0.1936, 0.6574], ["O", 0.6762, 0.9142, 0.869], ["O", 0.613, 0.4615, 0.8554], ["O", 0.3421, 0.1823, 0.9614], ["Zn", 0.3402, 0.8419, 0.6613], ["O", 0.0301, 0.8993, 0.8604], ["O", 0.1705, 0.8599, 0.6389], ["O", 0.5075, 0.5032, 0.9614], ["O", 0.5645, 0.357, 0.9112], ["O", 0.4575, 0.9961, 0.898], ["O", 0.997, 0.4976, 0.6384], ["Hf", 0.9092, 0.5485, 0.7648], ["O", 0.0838, 0.6196, 0.7376], ["O", 0.177, 0.351, 0.6383], ["O", 0.9358, 0.9104, 0.742], ["Zn", 0.1874, 0.0193, 0.9455], ["O", 0.0226, 0.4987, 0.7909], ["Hf", 0.5123, 0.692, 0.6667], ["O", 0.8224, 0.2532, 0.8323], ["O", 0.1086, 0.3133, 0.9628], ["O", 0.9995, 0.9999, 0.6393], ["O", 0.8751, 0.7632, 0.9091], ["O", 0.1273, 0.1566, 0.6872], ["O", 0.3112, 0.5673, 0.7851], ["O", 0.6992, 0.6955, 0.6828], ["Hf", 0.5601, 0.5977, 0.8343], ["O", 0.337, 0.029, 0.6868], ["Zn", 0.0503, 0.2369, 0.7164], ["Hf", 0.682, 0.5081, 0.663], ["O", 0.8361, 0.1588, 0.64], ["Hf", 0.9317, 0.1522, 0.822], ["O", 0.0176, 0.3516, 0.6863], ["Zn", 0.178, 0.0278, 0.884], ["O", 0.0097, 0.5267, 0.9593], ["O", 0.4375, 0.6618, 0.8487], ["O", 0.5204, 0.5175, 0.639], ["Zn", 0.6792, 0.3936, 0.7192], ["O", 0.4379, 0.7653, 0.91], ["O", 0.5626, 0.1983, 0.7404], ["O", 0.1961, 0.1633, 0.9125], ["Zn", 0.5064, 0.1691, 0.6628], ["Zn", 0.1679, 0.5111, 0.6604], ["O", 0.3713, 0.5097, 0.687], ["O", 0.4696, 0.4212, 0.7561], ["Hf", 0.3425, 0.8598, 0.93], ["O", 0.1694, 0.8286, 0.9621], ["O", 0.6682, 0.838, 0.638], ["Zn", 0.8289, 0.8422, 0.9434], ["Hf", 0.0959, 0.9483, 0.7689], ["Zn", 0.4185, 0.4358, 0.7183], ["Hf", 0.0364, 0.173, 0.9281], ["Zn", 0.7341, 0.1822, 0.7237], ["O", 0.0111, 0.01, 0.9613], ["O", 0.3161, 0.4679, 0.9238], ["O", 0.3568, 0.1308, 0.8623], ["O", 0.7732, 0.5903, 0.7373], ["O", 0.8613, 0.1181, 0.7333], ["O", 0.2568, 0.8084, 0.8584], ["Zn", 0.6536, 0.0177, 0.6611], ["Zn", 0.3389, 0.3564, 0.6579], ["O", 0.1151, 0.2994, 0.8073], ["O", 0.1045, 0.4969, 0.8534], ["O", 0.6074, 0.6407, 0.9033], ["O", 0.4153, 0.4092, 0.8156], ["O", 0.8609, 0.6855, 0.9618], ["Zn", 0.8525, 0.7582, 0.7137], ["Hf", 0.1491, 0.4884, 0.9346], ["O", 0.8995, 0.5539, 0.8986], ["O", 0.5353, 0.3785, 0.6921], ["O", 0.0211, 0.833, 0.6886], ["O", 0.0218, 0.3275, 0.9119], ["Hf", 0.2811, 0.3441, 0.7804], ["O", 0.327, 0.6661, 0.9598], ["Zn", 0.499, 0.1777, 0.8978], ["O", 0.6786, 0.1847, 0.6842], ["Hf", 0.9442, 0.7987, 0.8243], ["O", 0.1589, 0.657, 0.9132], ["O", 0.4708, 0.9803, 0.9598], ["O", 0.9409, 0.9707, 0.799], ["Hf", 0.0013, 0.6994, 0.9319], ["O", 0.1756, 0.6828, 0.6813], ["O", 0.8374, 0.3797, 0.7367], ["Hf", 0.1629, 0.0132, 0.6675], ["Zn", 0.8332, 0.8311, 0.6524], ["Zn", 0.646, 0.1153, 0.8158], ["O", 0.3496, 0.6669, 0.6394], ["Zn", 0.3947, 0.3388, 0.9342], ["Hf", 0.493, 0.6481, 0.9349], ["O", 0.1642, 0.9195, 0.8092], ["O", 0.6597, 0.3418, 0.6387], ["O", 0.8648, 0.0023, 0.9166], ["O", 0.8431, 0.5116, 0.6839], ["Hf", 0.0765, 0.6346, 0.8698], ["Zn", 0.487, 0.7028, 0.7736], ["Hf", 0.8031, 0.9648, 0.7616], ["Zn", 0.5609, 0.2776, 0.7763], ["Hf", 0.4791, 0.8391, 0.8685], ["O", 0.5135, 0.8524, 0.6836], ["Zn", 0.0154, 0.6749, 0.6573], ["Zn", 0.8707, 0.4361, 0.8217], ["O", 0.4927, 0.951, 0.8321], ["Zn", 0.39, 0.069, 0.7261], ["O", 0.223, 0.9232, 0.7422], ["O", 0.9546, 0.0872, 0.8588], ["O", 0.7633, 0.0609, 0.7939], ["O", 0.9526, 0.735, 0.7826], ["O", 0.7298, 0.4432, 0.7901]]}, "structure_after_r2scan": {"lattice_angstrom": [[9.567, 5.524, 0.0], [-9.567, 5.524, 0.0], [0.0, 0.0, 46.811]], "sites_fractional": [["Ga", 0.0012, 0.4997, 0.5992], ["Ga", 0.1689, 0.8384, 0.5995], ["Ga", 0.0012, 0.0006, 0.5988], ["Ga", 0.1695, 0.3371, 0.5989], ["Ga", 0.3368, 0.6682, 0.5996], ["Ga", 0.3336, 0.1689, 0.6009], ["Ga", 0.5041, 0.5036, 0.5987], ["Ga", 0.6673, 0.8352, 0.5983], ["Ga", 0.4992, 0.0024, 0.5997], ["Ga", 0.6674, 0.3341, 0.5985], ["Ga", 0.8359, 0.6665, 0.597], ["Ga", 0.8348, 0.1656, 0.5996], ["N", 0.1694, 0.6697, 0.5865], ["N", 0.3346, 0.0047, 0.5857], ["N", 0.1677, 0.1682, 0.586], ["N", 0.3369, 0.5023, 0.5853], ["N", 0.5009, 0.8364, 0.5856], ["N", 0.4996, 0.3339, 0.5859], ["N", 0.669, 0.669, 0.5849], ["N", 0.8351, 0.0007, 0.5854], ["N", 0.6686, 0.1673, 0.586], ["N", 0.8348, 0.4992, 0.5848], ["N", 0.0018, 0.8353, 0.585], ["N", 0.0008, 0.3328, 0.5856], ["Ga", 0.1672, 0.6673, 0.5445], ["Ga", 0.3336, 0.001, 0.5442], ["Ga", 0.1672, 0.1669, 0.5443], ["Ga", 0.3338, 0.5004, 0.5439], ["Ga", 0.4999, 0.8339, 0.5441], ["Ga", 0.4994, 0.333, 0.5442], ["Ga", 0.6667, 0.6669, 0.5436], ["Ga", 0.8338, 0.0003, 0.5439], ["Ga", 0.667, 0.1665, 0.5443], ["Ga", 0.8336, 0.4995, 0.5436], ["Ga", 0.0007, 0.834, 0.5437], ["Ga", 1.0, 0.3331, 0.5441], ["N", 0.0, 0.5, 0.5302], ["N", 0.1667, 0.8333, 0.5302], ["N", 0.0, 0.0, 0.5302], ["N", 0.1667, 0.3333, 0.5302], ["N", 0.3333, 0.6667, 0.5302], ["N", 0.3333, 0.1667, 0.5302], ["N", 0.5, 0.5, 0.5302], ["N", 0.6667, 0.8333, 0.5302], ["N", 0.5, 0.0, 0.5302], ["N", 0.6667, 0.3333, 0.5302], ["N", 0.8333, 0.6667, 0.5302], ["N", 0.8333, 0.1667, 0.5302], ["Ga", 0.0, 0.5, 0.4884], ["Ga", 0.1667, 0.8333, 0.4884], ["Ga", 0.0, 0.0, 0.4884], ["Ga", 0.1667, 0.3333, 0.4884], ["Ga", 0.3333, 0.6667, 0.4884], ["Ga", 0.3333, 0.1667, 0.4884], ["Ga", 0.5, 0.5, 0.4884], ["Ga", 0.6667, 0.8333, 0.4884], ["Ga", 0.5, 0.0, 0.4884], ["Ga", 0.6667, 0.3333, 0.4884], ["Ga", 0.8333, 0.6667, 0.4884], ["Ga", 0.8333, 0.1667, 0.4884], ["N", 0.1667, 0.6667, 0.4747], ["N", 0.3333, 1.0, 0.4747], ["N", 0.1667, 0.1667, 0.4747], ["N", 0.3333, 0.5, 0.4747], ["N", 0.5, 0.8333, 0.4747], ["N", 0.5, 0.3333, 0.4747], ["N", 0.6667, 0.6667, 0.4747], ["N", 0.8333, 1.0, 0.4747], ["N", 0.6667, 0.1667, 0.4747], ["N", 0.8333, 0.5, 0.4747], ["N", 0.0, 0.8333, 0.4747], ["N", 1.0, 0.3333, 0.4747], ["Ga", 0.1667, 0.6667, 0.4329], ["Ga", 0.3333, 1.0, 0.4329], ["Ga", 0.1667, 0.1667, 0.4329], ["Ga", 0.3333, 0.5, 0.4329], ["Ga", 0.5, 0.8333, 0.4329], ["Ga", 0.5, 0.3333, 0.4329], ["Ga", 0.6667, 0.6667, 0.4329], ["Ga", 0.8333, 1.0, 0.4329], ["Ga", 0.6667, 0.1667, 0.4329], ["Ga", 0.8333, 0.5, 0.4329], ["Ga", 0.0, 0.8333, 0.4329], ["Ga", 1.0, 0.3333, 0.4329], ["N", 0.0, 0.5, 0.4193], ["N", 0.1667, 0.8333, 0.4193], ["N", 0.0, 0.0, 0.4193], ["N", 0.1667, 0.3333, 0.4193], ["N", 0.3333, 0.6667, 0.4193], ["N", 0.3333, 0.1667, 0.4193], ["N", 0.5, 0.5, 0.4193], ["N", 0.6667, 0.8333, 0.4193], ["N", 0.5, 0.0, 0.4193], ["N", 0.6667, 0.3333, 0.4193], ["N", 0.8333, 0.6667, 0.4193], ["N", 0.8333, 0.1667, 0.4193], ["Ga", 0.0, 0.5, 0.3774], ["Ga", 0.1667, 0.8333, 0.3774], ["Ga", 0.0, 0.0, 0.3774], ["Ga", 0.1667, 0.3333, 0.3774], ["Ga", 0.3333, 0.6667, 0.3774], ["Ga", 0.3333, 0.1667, 0.3774], ["Ga", 0.5, 0.5, 0.3774], ["Ga", 0.6667, 0.8333, 0.3774], ["Ga", 0.5, 0.0, 0.3774], ["Ga", 0.6667, 0.3333, 0.3774], ["Ga", 0.8333, 0.6667, 0.3774], ["Ga", 0.8333, 0.1667, 0.3774], ["N", 0.1667, 0.6667, 0.3638], ["N", 0.3333, 1.0, 0.3638], ["N", 0.1667, 0.1667, 0.3638], ["N", 0.3333, 0.5, 0.3638], ["N", 0.5, 0.8333, 0.3638], ["N", 0.5, 0.3333, 0.3638], ["N", 0.6667, 0.6667, 0.3638], ["N", 0.8333, 1.0, 0.3638], ["N", 0.6667, 0.1667, 0.3638], ["N", 0.8333, 0.5, 0.3638], ["N", 0.0, 0.8333, 0.3638], ["N", 1.0, 0.3333, 0.3638], ["H", 0.3333, 1.0, 0.342], ["H", 0.1667, 0.1667, 0.342], ["H", 0.3333, 0.5, 0.342], ["H", 0.5, 0.8333, 0.342], ["H", 0.6667, 0.6667, 0.342], ["H", 0.6667, 0.1667, 0.342], ["H", 0.8333, 0.5, 0.342], ["H", 0.0, 0.8333, 0.342], ["H", 1.0, 0.3333, 0.342], ["Ga", 0.0005, 0.5036, 0.9981], ["Ga", 0.1659, 0.8299, 0.0008], ["Ga", 0.0036, 0.0002, 0.0002], ["Ga", 0.1625, 0.329, 0.0], ["Ga", 0.3304, 0.6647, 0.999], ["Ga", 0.3339, 0.1666, 0.9997], ["Ga", 0.5005, 0.4998, 0.9995], ["Ga", 0.6601, 0.8263, 0.9988], ["Ga", 0.4898, 0.9909, 0.9973], ["Ga", 0.6654, 0.3338, 0.0063], ["Ga", 0.834, 0.6682, 1.0], ["Ga", 0.8345, 0.1667, 0.0064], ["N", 0.1655, 0.6636, 0.0143], ["N", 0.3324, 0.9999, 0.014], ["N", 0.167, 0.1669, 0.0143], ["N", 0.3304, 0.4968, 0.0131], ["N", 0.4981, 0.8313, 0.0134], ["N", 0.4995, 0.3328, 0.0144], ["N", 0.6671, 0.6653, 0.0142], ["N", 0.8309, 0.9969, 0.0128], ["N", 0.6625, 0.1624, 0.0121], ["N", 0.8334, 0.4995, 0.0136], ["N", 0.0005, 0.8337, 0.0145], ["N", 0.9974, 0.3362, 0.0144], ["Ga", 0.1673, 0.6666, 0.0553], ["Ga", 0.3329, 0.9998, 0.0551], ["Ga", 0.1669, 0.1669, 0.0554], ["Ga", 0.333, 0.5002, 0.0547], ["Ga", 0.4993, 0.8325, 0.0547], ["Ga", 0.4978, 0.3335, 0.0561], ["Ga", 0.6668, 0.6664, 0.0552], ["Ga", 0.8329, 0.997, 0.0556], ["Ga", 0.6641, 0.1642, 0.0562], ["Ga", 0.8357, 0.5022, 0.0558], ["Ga", 0.0007, 0.8335, 0.0555], ["Ga", 0.0019, 0.3361, 0.056], ["N", 0.0, 0.5, 0.0692], ["N", 0.1667, 0.8333, 0.0692], ["N", 0.0, 0.0, 0.0692], ["N", 0.1667, 0.3333, 0.0692], ["N", 0.3333, 0.6667, 0.0692], ["N", 0.3333, 0.1667, 0.0692], ["N", 0.5, 0.5, 0.0692], ["N", 0.6667, 0.8333, 0.0692], ["N", 0.5, 0.0, 0.0692], ["N", 0.6667, 0.3333, 0.0692], ["N", 0.8333, 0.6667, 0.0692], ["N", 0.8333, 0.1667, 0.0692], ["Ga", 0.0, 0.5, 0.111], ["Ga", 0.1667, 0.8333, 0.111], ["Ga", 0.0, 0.0, 0.111], ["Ga", 0.1667, 0.3333, 0.111], ["Ga", 0.3333, 0.6667, 0.111], ["Ga", 0.3333, 0.1667, 0.111], ["Ga", 0.5, 0.5, 0.111], ["Ga", 0.6667, 0.8333, 0.111], ["Ga", 0.5, 0.0, 0.111], ["Ga", 0.6667, 0.3333, 0.111], ["Ga", 0.8333, 0.6667, 0.111], ["Ga", 0.8333, 0.1667, 0.111], ["N", 0.1667, 0.6667, 0.1246], ["N", 0.3333, 1.0, 0.1246], ["N", 0.1667, 0.1667, 0.1246], ["N", 0.3333, 0.5, 0.1246], ["N", 0.5, 0.8333, 0.1246], ["N", 0.5, 0.3333, 0.1246], ["N", 0.6667, 0.6667, 0.1246], ["N", 0.8333, 1.0, 0.1246], ["N", 0.6667, 0.1667, 0.1246], ["N", 0.8333, 0.5, 0.1246], ["N", 0.0, 0.8333, 0.1246], ["N", 1.0, 0.3333, 0.1246], ["Ga", 0.1667, 0.6667, 0.1664], ["Ga", 0.3333, 1.0, 0.1664], ["Ga", 0.1667, 0.1667, 0.1664], ["Ga", 0.3333, 0.5, 0.1664], ["Ga", 0.5, 0.8333, 0.1664], ["Ga", 0.5, 0.3333, 0.1664], ["Ga", 0.6667, 0.6667, 0.1664], ["Ga", 0.8333, 1.0, 0.1664], ["Ga", 0.6667, 0.1667, 0.1664], ["Ga", 0.8333, 0.5, 0.1664], ["Ga", 0.0, 0.8333, 0.1664], ["Ga", 1.0, 0.3333, 0.1664], ["N", 0.0, 0.5, 0.1801], ["N", 0.1667, 0.8333, 0.1801], ["N", 0.0, 0.0, 0.1801], ["N", 0.1667, 0.3333, 0.1801], ["N", 0.3333, 0.6667, 0.1801], ["N", 0.3333, 0.1667, 0.1801], ["N", 0.5, 0.5, 0.1801], ["N", 0.6667, 0.8333, 0.1801], ["N", 0.5, 0.0, 0.1801], ["N", 0.6667, 0.3333, 0.1801], ["N", 0.8333, 0.6667, 0.1801], ["N", 0.8333, 0.1667, 0.1801], ["Ga", 0.0, 0.5, 0.2219], ["Ga", 0.1667, 0.8333, 0.2219], ["Ga", 0.0, 0.0, 0.2219], ["Ga", 0.1667, 0.3333, 0.2219], ["Ga", 0.3333, 0.6667, 0.2219], ["Ga", 0.3333, 0.1667, 0.2219], ["Ga", 0.5, 0.5, 0.2219], ["Ga", 0.6667, 0.8333, 0.2219], ["Ga", 0.5, 0.0, 0.2219], ["Ga", 0.6667, 0.3333, 0.2219], ["Ga", 0.8333, 0.6667, 0.2219], ["Ga", 0.8333, 0.1667, 0.2219], ["N", 0.1667, 0.6667, 0.2356], ["N", 0.3333, 1.0, 0.2356], ["N", 0.1667, 0.1667, 0.2356], ["N", 0.3333, 0.5, 0.2356], ["N", 0.5, 0.8333, 0.2356], ["N", 0.5, 0.3333, 0.2356], ["N", 0.6667, 0.6667, 0.2356], ["N", 0.8333, 1.0, 0.2356], ["N", 0.6667, 0.1667, 0.2356], ["N", 0.8333, 0.5, 0.2356], ["N", 0.0, 0.8333, 0.2356], ["N", 1.0, 0.3333, 0.2356], ["H", 0.3333, 1.0, 0.2574], ["H", 0.1667, 0.1667, 0.2574], ["H", 0.3333, 0.5, 0.2574], ["H", 0.5, 0.8333, 0.2574], ["H", 0.6667, 0.6667, 0.2574], ["H", 0.6667, 0.1667, 0.2574], ["H", 0.8333, 0.5, 0.2574], ["H", 0.0, 0.8333, 0.2574], ["H", 1.0, 0.3333, 0.2574], ["Zn", 0.6453, 0.5525, 0.7691], ["O", 0.7643, 0.7243, 0.8483], ["O", 0.4907, 0.1504, 0.8119], ["Hf", 0.8426, 0.8936, 0.8781], ["O", 0.9405, 0.6099, 0.8383], ["O", 0.6079, 0.8202, 0.7496], ["O", 0.6305, 0.673, 0.796], ["O", 0.3254, 0.1752, 0.6411], ["O", 0.1704, 0.8869, 0.9136], ["Zn", 0.836, 0.3254, 0.6587], ["O", 0.2255, 0.1419, 0.7706], ["O", 0.4913, 0.0067, 0.6389], ["Zn", 0.1531, 0.7696, 0.7125], ["Zn", 0.9646, 0.4615, 0.7067], ["Zn", 0.1508, 0.5042, 0.7574], ["Zn", 0.1715, 0.4907, 0.8174], ["O", 0.6498, 0.7975, 0.9603], ["O", 0.8394, 0.663, 0.6364], ["O", 0.1878, 0.3601, 0.742], ["Hf", 0.7027, 0.5294, 0.8929], ["Hf", 0.3261, 0.9695, 0.8339], ["Zn", 0.4678, 0.282, 0.8371], ["Zn", 0.0147, 0.1906, 0.6574], ["O", 0.6736, 0.9013, 0.8677], ["O", 0.6119, 0.451, 0.8556], ["O", 0.3394, 0.1758, 0.9612], ["Zn", 0.3439, 0.8448, 0.6619], ["O", 0.0297, 0.8863, 0.8602], ["O", 0.1671, 0.8571, 0.6385], ["O", 0.5042, 0.4958, 0.9612], ["O", 0.5597, 0.3468, 0.9115], ["O", 0.4563, 0.9862, 0.8976], ["O", 0.9988, 0.4937, 0.6383], ["Hf", 0.9022, 0.5364, 0.7647], ["O", 0.0733, 0.6005, 0.7366], ["O", 0.178, 0.3473, 0.6383], ["O", 0.93, 0.8986, 0.7421], ["Zn", 0.1853, 0.012, 0.9453], ["O", 0.0161, 0.4837, 0.7905], ["Hf", 0.5136, 0.6903, 0.6663], ["O", 0.8244, 0.2401, 0.8324], ["O", 0.1058, 0.3057, 0.9627], ["O", 0.9989, 0.9976, 0.6391], ["O", 0.8724, 0.7541, 0.9089], ["O", 0.1235, 0.1492, 0.6874], ["O", 0.3049, 0.5549, 0.7851], ["O", 0.6965, 0.6881, 0.6829], ["Hf", 0.5607, 0.587, 0.8338], ["O", 0.333, 0.021, 0.6868], ["Zn", 0.0411, 0.2226, 0.7163], ["Hf", 0.6815, 0.503, 0.6631], ["O", 0.836, 0.1562, 0.6395], ["Hf", 0.9328, 0.1381, 0.8216], ["O", 0.0161, 0.3438, 0.6862], ["Zn", 0.1741, 0.0213, 0.8836], ["O", 0.0068, 0.5189, 0.9593], ["O", 0.4348, 0.6468, 0.8481], ["O", 0.5216, 0.5139, 0.6386], ["Zn", 0.6576, 0.3779, 0.7203], ["O", 0.4325, 0.7536, 0.9096], ["O", 0.5528, 0.182, 0.7406], ["O", 0.1923, 0.1563, 0.9124], ["Zn", 0.5059, 0.172, 0.6646], ["Zn", 0.1709, 0.5079, 0.6615], ["O", 0.365, 0.5056, 0.6852], ["O", 0.4599, 0.4233, 0.7539], ["Hf", 0.3403, 0.8521, 0.9295], ["O", 0.1678, 0.8224, 0.962], ["O", 0.6702, 0.834, 0.6378], ["Zn", 0.8264, 0.8349, 0.9429], ["Hf", 0.0918, 0.9377, 0.7688], ["Zn", 0.3775, 0.4324, 0.7197], ["Hf", 0.0314, 0.1639, 0.9278], ["Zn", 0.7255, 0.169, 0.7235], ["O", 0.0085, 0.0038, 0.9611], ["O", 0.3137, 0.4605, 0.9233], ["O", 0.3533, 0.1202, 0.8623], ["O", 0.7653, 0.5764, 0.7373], ["O", 0.8534, 0.1051, 0.7332], ["O", 0.2541, 0.7957, 0.8587], ["Zn", 0.6536, 0.0163, 0.6609], ["Zn", 0.3416, 0.3511, 0.6577], ["O", 0.1129, 0.2877, 0.8064], ["O", 0.105, 0.4868, 0.8539], ["O", 0.605, 0.6315, 0.903], ["O", 0.4192, 0.398, 0.8143], ["O", 0.8596, 0.6803, 0.9618], ["Zn", 0.849, 0.7462, 0.7138], ["Hf", 0.1459, 0.4798, 0.9344], ["O", 0.896, 0.5442, 0.8988], ["O", 0.5301, 0.3584, 0.6892], ["O", 0.0159, 0.8255, 0.6879], ["O", 0.0166, 0.319, 0.912], ["Hf", 0.2813, 0.3336, 0.7803], ["O", 0.3247, 0.6577, 0.9597], ["Zn", 0.493, 0.1669, 0.8979], ["O", 0.6788, 0.1807, 0.6839], ["Hf", 0.944, 0.7872, 0.824], ["O", 0.1556, 0.6489, 0.9132], ["O", 0.4693, 0.9727, 0.9594], ["O", 0.9406, 0.96, 0.7991], ["Hf", 0.9991, 0.6925, 0.9316], ["O", 0.1816, 0.6827, 0.6802], ["O", 0.8212, 0.3651, 0.7369], ["Hf", 0.16, 0.0065, 0.6676], ["Zn", 0.8352, 0.8266, 0.6531], ["Zn", 0.6458, 0.0954, 0.8189], ["O", 0.3536, 0.6656, 0.6388], ["Zn", 0.3887, 0.3304, 0.9337], ["Hf", 0.4912, 0.6405, 0.9345], ["O", 0.1643, 0.9096, 0.8088], ["O", 0.6656, 0.3413, 0.6379], ["O", 0.8609, 0.9938, 0.9159], ["O", 0.8442, 0.5088, 0.6833], ["Hf", 0.0735, 0.6229, 0.8698], ["Zn", 0.4825, 0.6953, 0.7749], ["Hf", 0.7952, 0.9512, 0.7616], ["Zn", 0.5736, 0.2514, 0.7779], ["Hf", 0.4752, 0.8225, 0.8679], ["O", 0.5157, 0.8504, 0.6832], ["Zn", 0.015, 0.669, 0.6577], ["Zn", 0.8691, 0.4221, 0.8221], ["O", 0.4842, 0.9293, 0.8312], ["Zn", 0.3783, 0.0556, 0.7266], ["O", 0.2135, 0.905, 0.7421], ["O", 0.9569, 0.0755, 0.8586], ["O", 0.7604, 0.0463, 0.7945], ["O", 0.9511, 0.7239, 0.7822], ["O", 0.7255, 0.429, 0.7904]]}, "definitions": "The barrier for holes is the channel's valence edge less the insulator's, and that for electrons is the insulator's conduction edge less the channel's. By our own rule, the glass's valence edge passes over one filled level for every 20 anions, which in oxides usually puts it 0.2 to 0.7 eV under the highest, and with nitrogen can put it further. Its conduction edge passes over up to as many empty levels that are spread over fewer than ten atoms.", "run_times": ["r²SCAN and HSE06 on the channel's crystal (4 atoms): 11 s on 16 vCPUs (Intel Xeon).", "melt, quench and vibrations of the glass with PET-MAD, 6 runs (120 atoms): 1,424 to 3,411 s each on 4 vCPUs (AMD EPYC, Intel Xeon).", "r²SCAN relaxation of the glass in the DFT code, 6 runs (120 atoms): 256 to 557 s each on 16 vCPUs (AMD EPYC, Intel Xeon).", "levels of the glass in the DFT code, once with HSE06 and twice with dielectric-dependent PBE0, 6 runs (120 atoms): 662 to 1,218 s each on 16 vCPUs (AMD EPYC, Intel Xeon).", "melt and quench of the insulator on the channel with PET-MAD, 10 runs (297 atoms): 763 to 1,888 s each on 16 vCPUs (AMD EPYC, Intel Xeon).", "r²SCAN relaxation of the stack in the DFT code, 10 runs (387 atoms): 514 to 1,544 s each on 16 vCPUs (AMD EPYC, Intel Xeon)."]}